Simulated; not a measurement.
{"formula": "HoAuGe", "space_group": "P6_3mc", "property": "Seebeck coefficient against doping and temperature", "of": {"carriers": "electrons"}, "method": {"name": "Boltzmann equation at a constant relaxation time, on HSE06's bands without spin–orbit coupling, as our own script fitted them to its levels and r²SCAN's", "program": "Our DFT code and BoltzTraP2 26.3.1", "known_error": "In our tests on five undoped semimetals at 300 K, it had the wrong sign in two, and missed the measured coefficients by 8 to 79 μV/K, while it gave another, Fe₂VAl, a false gap of about 1 eV. In later tests with our DFT code on ScAs and WSi₂, whose bands overlap by over 1 eV, it had the right signs, and missed their small coefficients by up to 7 μV/K. Our only test on a doped crystal whose bands overlap by over 0.1 eV in r²SCAN was Cu₃SbSe₄, which is really a semiconductor, and there it missed measured coefficients by up to 370 μV/K. Those tests were with spin–orbit coupling."}, "notes": ["BoltzTraP2 interpolated the bands from 716 k-points that symmetry leaves distinct, and misses further points near the edges by about 3 meV.", "Each mass is that of one parabolic band with as many electrons and the same conductivity or Seebeck coefficient. Those are of the electrons alone, and count the undoped crystal's own among them.", "The values without an axis are for grains of all orientations side by side.", "While one sign of carrier conducts, the coefficient depends on how the relaxation time changes with energy, and not on its length. The second set of values has scattering in proportion to the density of states, which in doped crystals missed measurements by more, nearly always falling short, and sometimes had the wrong sign. Among undoped semimetals it had the measured sign in CoSi, NbP, NbAs, TaAs and ScAs, but on r²SCAN's bands not in Fe₂VAl.", "Doping only moves the Fermi level in the static crystal's bands, which is crude at 10²¹ per cm³. Phonon drag and polarons are left out, and whether the crystal can be so doped or so heated isn't calculated.", "The remaining notes are on the crystal's structure and ground state.", "Ho is calculated as trivalent, with its 4f electrons held in the core, so their moment and levels are left out. Its PAW file is pslibrary's, regenerated with an added f projector that was set by agreement with VASP.", "The ground state's values with spin–orbit coupling are our DFT code's without it, plus the changes that VASP finds in r²SCAN, since our DFT code can't add it with our PAW files that hold 4f electrons in the core."], "caution": "Some of these results are doubtful; see the notes after them.", "values": {"net_doping_per_cm3": [1e+18, 1e+19, 1e+20, 1e+21], "seebeck_coefficient_microvolt_per_K": {"300 K": [-24, -25, -33, -52], "600 K": [-28, -29, -42, -80], "900 K": [-24, -25, -38, -88]}, "seebeck_coefficient_with_scattering_by_density_of_states_microvolt_per_K": {"300 K": [115, 115, 116, 32], "600 K": [79, 80, 96, 118], "900 K": [53, 55, 66, 118]}, "seebeck_coefficient_by_axis_microvolt_per_K": {"a": {"300 K": [-22, -23, -31, -50], "600 K": [-24, -26, -38, -72], "900 K": [-20, -21, -31, -75]}, "c": {"300 K": [-33, -34, -41, -66], "600 K": [-45, -47, -65, -118], "900 K": [-48, -50, -70, -139]}}, "conductivity_over_relaxation_time_1e18_per_ohm_m_s": {"300 K": [33, 33, 35, 63], "600 K": [36, 36, 38, 62], "900 K": [41, 41, 42, 61]}, "conductivity_over_relaxation_time_by_axis_1e18_per_ohm_m_s": {"a": {"300 K": [42, 42, 45, 79], "600 K": [46, 46, 48, 76], "900 K": [52, 52, 53, 73]}, "c": {"300 K": [14, 15, 16, 30], "600 K": [16, 16, 18, 34], "900 K": [20, 20, 21, 36]}}, "undoped_seebeck_coefficient_microvolt_per_K": {"300 K": -23, "600 K": -27, "900 K": -24}, "undoped_seebeck_coefficient_with_scattering_by_density_of_states_microvolt_per_K": {"300 K": 114, "600 K": 78, "900 K": 53}, "undoped_seebeck_coefficient_by_axis_microvolt_per_K": {"a": {"300 K": -22, "600 K": -24, "900 K": -19}, "c": {"300 K": -32, "600 K": -45, "900 K": -48}}, "undoped_conductivity_over_relaxation_time_1e18_per_ohm_m_s": {"300 K": 33, "600 K": 36, "900 K": 41}, "undoped_conductivity_over_relaxation_time_by_axis_1e18_per_ohm_m_s": {"a": {"300 K": 42, "600 K": 46, "900 K": 52}, "c": {"300 K": 14, "600 K": 16, "900 K": 20}}, "undoped_carriers_of_each_sign_per_cm3": {"300 K": 1.4e+20, "600 K": 1.8e+20, "900 K": 2.3e+20}, "fermi_level_above_the_conduction_band_bottom_eV": {"300 K": [0.03, 0.03, 0.05, 0.15], "600 K": [-0.01, -0.01, 0.01, 0.12], "900 K": [-0.06, -0.06, -0.04, 0.09]}, "conductivity_mass_in_electron_masses": {"300 K": [0.55, 0.55, 0.57, 0.68], "600 K": [0.65, 0.65, 0.66, 0.73], "900 K": [0.75, 0.75, 0.75, 0.81]}, "seebeck_mass_in_electron_masses": {"300 K": [2.1, 2.1, 2.2, 3.1], "600 K": [2.6, 2.6, 2.6, 2.9], "900 K": [2.7, 2.7, 2.7, 2.7]}, "highest_power_factor_over_relaxation_time_1e10_W_per_m_K2_s": {"300 K": 17, "600 K": 39, "900 K": 47}, "doping_at_that_power_factor_per_cm3": {"300 K": 1e+21, "600 K": 1e+21, "900 K": 1e+21}, "seebeck_coefficient_at_that_power_factor_microvolt_per_K": {"300 K": -52, "600 K": -80, "900 K": -88}, "overlap_of_these_bands_eV": 0.6}, "structure": {"cell": {"a": 4.416, "c": 7.282}, "sites": [["Ho", "2a", 0, 0, 0], ["Au", "2b", "1/3", "2/3", 0.2083], ["Ge", "2b", "1/3", "2/3", 0.7927]], "relaxed_in": "r²SCAN", "starting_structure": "a measured one from the Crystallography Open Database"}, "ground_state": {"method": "r²SCAN", "program": "our DFT code", "energy_above_hull_meV_per_atom": 0, "magnetic_order_without_4f_moments": "none"}, "notes_on_the_results": {"notes": ["The bands are r²SCAN's, corrected by a fit to HSE06's own levels at 98 k-points. Near the edges the fit misses a point that is left out of it by about 24 meV, on average.", "The bands have an overlap of 0.60 eV, against an overlap of 0.43 eV in r²SCAN. A narrow gap or an overlap can change much with the method, and these results with it. The 4f electrons of Ho are held in the core. That leaves out their moments, which would scatter the carriers, and their levels, which may lie in the gap and trap them.", "Within 0.3 eV of their bottom, the conduction bands have minima at M (3 valleys) and at a point near k = (0, 0, 0.25) (2 valleys, 0.08 eV higher). Here k is in the reciprocal axes of the conventional cell. Near the conduction band's bottom the fit misses one of HSE06's own levels by 37 meV, so a valley there may be only the fit's, and the electrons' masses and coefficients may be well off. Valleys with a barrier of under 15 meV between them count as one.", "These bands leave out spin–orbit coupling, which our DFT code can't give with the PAW files that we made to hold 4f in the core. It would change the coefficient wherever it splits or moves a band's edge. In VASP's r²SCAN, the bands have an overlap of 0.42 eV with it, and an overlap of 0.41 eV without.", "If the real crystal has a gap, even HSE06 may leave it too narrow or closed, since the structure was relaxed without one, which can move the bonds that set it.", "The undoped crystal's own electrons and holes change the coefficient by 10 μV/K or more up to 10²¹ per cm³ at 300 K, up to 10²¹ at 600 K and up to 10²¹ at 900 K, and the second set's often at heavier doping and lower temperature too. Those values hang on the overlap, and on giving electrons and holes the same relaxation time.", "The undoped values hang on the overlap, and the coefficient above all on the assumption that electrons and holes have the same relaxation time. At 300, 600 and 900 K the two sets disagree even in its sign, so the bands alone don't settle it.", "The highest power factor is sought among the dopings of 10¹⁷ to 10²¹ per cm³ that give the coefficient the carriers' own sign, and leave the Fermi level within 0.5 eV of the overlap. At 300, 600 and 900 K it is still rising at one of those limits. At 300, 600 and 900 K its coefficient is under 100 μV/K in size, so the carriers' own conduction of heat would leave a poor thermoelectric.", "The remaining notes are on the crystal's structure and ground state.", "Learned potentials relaxed some other structures of this formula and put them higher, and DFT didn't calculate them, so one may still be lower."]}, "run_times": {"this_property": ["Our DFT code, r²SCAN single point with band energies, 8 runs (6 atoms, 600 k-points): from 10 s (bands at 12 k-points) to 22 s (bands at 241 k-points) on 4 vCPUs (Intel Xeon), summing to 2.3 min.", "Gaussian-process model of a hybrid's correction to the bands, 5 runs: 2 to 3 s each on 4 vCPUs, summing to 12 s.", "Our DFT code, HSE06 single point with band energies, 4 runs (6 atoms, 75 k-points, light settings): from 1.9 min (bands at 20 k-points) to 3.1 min (bands at 28 k-points) on 16 vCPUs (AMD EPYC), summing to 9.4 min.", "BoltzTraP2, band interpolation and Boltzmann transport (6 atoms, 10 bands, 716 irreducible k-points): 31 s on 4 vCPUs (Intel Xeon).", "BoltzTraP2, band interpolation and search for valleys (6 atoms, 10 bands, 716 irreducible k-points): 28 s on 4 vCPUs (Intel Xeon).", "Together these used 2.7 vCPU-hours."]}}